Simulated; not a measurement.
{"formula": "Tl3TmSc2Se6", "space_group": "C2/m", "property": "relaxed structure and formation energy", "method": {"name": "r²SCAN+rVV10", "program": "our DFT code"}, "notes": ["A learned potential took the relaxation's first steps, and DFT finished it. No distortion of lower symmetry was looked for, except any that an order of spins or orbitals brings, so the crystal may be unstable against one.", "The values with spin–orbit coupling rest on a further run, with no atom moved. All the others leave it out. In our tests on six compounds, our DFT code and VASP differed by 0.01 eV per atom on average in the coupling's effect on the formation energy.", "The hull is built from a list of measured and predicted phases of these elements, in the same method. Most of those were relaxed by a learned potential and then loosely by DFT, which in a few left the potential's cell as it was.", "A label such as Tl1 counts that element's sites, in the structure's order.", "Our list of phases has no other structure of this formula, so none was compared.", "Tm is calculated as trivalent, with its 4f electrons held in the core, so their moment and levels are left out. Its PAW file is pslibrary's, regenerated with an added f projector that was set by agreement with VASP.", "Holding 4f in the core leaves false steps in formation energy from one lanthanide to the next. The energy above the hull mostly cancels these steps. A frozen 4f shell overstates the lanthanides' contraction. In our r²SCAN tests against measured cells, insulators' volumes were typically 2% too large with Pr or Nd and 1 to 2% too small with Dy to Tm, against 0.5% too large with Y, La or Lu. Tm's empty 4f level may really lie below the conduction band, and narrow the gap.", "Without spin–orbit coupling, a narrow gap in r²SCAN+rVV10 of a compound of Sb, Te, Hg or Tl can be too wide as well as too narrow.", "Its values with spin–orbit coupling are our DFT code's without it, plus the changes that VASP finds in r²SCAN, since our DFT code can't add it with our PAW files that hold 4f electrons in the core."], "values": {"formation_energy_eV_per_atom": -1.501, "energy_above_hull_meV_per_atom": 3, "band_gap_eV": 0.99, "gap_is_direct": false, "least_direct_gap_eV": 1.41, "density_g_per_cm3": 7.08, "volume_Å3_per_atom": 26.32, "magnetic_order_without_4f_moments": "none", "formation_energy_with_spin_orbit_eV_per_atom": -1.47, "band_gap_with_spin_orbit_eV": 0.89, "least_direct_gap_with_spin_orbit_eV": 1.24, "dimensions_of_bonding": 3, "is_polar": false, "nearest_neighbours_Å": {"Sc–Se": 2.72, "Tm–Se": 2.8, "Tl–Se": 3.23}, "neighbours": {"Tl1": "6 Se (2 at 3.23 and 4 at 3.28 Å)", "Tl2": "6 Se (2 at 3.24, 2 at 3.27 and 2 at 3.28 Å)", "Tm": "6 Se (2 at 2.80 and 4 at 2.81 Å) [TmSe₆ octahedron, angles 87 to 93°]", "Sc": "6 Se (2 at 2.72 and 4 at 2.73 Å) [ScSe₆ octahedron]", "Se1": "2 Sc at 2.72 Å, 1 Tm at 2.80 Å and 3 Tl (1 at 3.23 and 2 at 3.27 Å)", "Se2": "2 Sc at 2.73 Å, 1 Tm at 2.81 Å and 3 Tl (1 at 3.24 and 2 at 3.28 Å)"}, "shortest_distances_of_other_pairs_Å": {"Tl–Tl": 3.91, "Tm–Sc": 3.98, "Sc–Sc": 3.98}, "lowest_mixture_of_other_formulas": [{"formula": "TlScSe2", "space_group": "R-3m", "share_of_atoms": 0.667, "formation_energy_eV_per_atom": -1.457, "structure_is_from": "the Materials Project"}, {"formula": "TlTmSe2", "space_group": "R-3m", "share_of_atoms": 0.333, "formation_energy_eV_per_atom": -1.597, "structure_is_from": "the Materials Project"}], "energy_above_that_mixture_meV_per_atom": 3}, "structure": {"cell": {"a": 6.894, "b": 11.935, "c": 8.013, "beta": 106.66}, "sites": [["Tl", "2a", 0, 0, 0], ["Tl", "4g", 0, 0.3362, 0], ["Tm", "2d", 0, 0.5, 0.5], ["Sc", "4h", 0, 0.1668, 0.5], ["Se", "4i", 0.2234, 0, 0.6964], ["Se", "8j", 0.2374, 0.3289, 0.699]], "relaxed_in": "r²SCAN+rVV10", "before_relaxation": {"source": "a calculated one from the Alexandria database", "space_group": "C2/m", "cell": {"a": 6.983, "b": 12.089, "c": 8.092, "beta": 106.72}, "sites": [["Tl", "2a", 0, 0, 0], ["Tl", "4g", 0, 0.3359, 0], ["Tm", "2d", 0, 0.5, 0.5], ["Sc", "4h", 0, 0.1668, 0.5], ["Se", "4i", 0.2224, 0, 0.6952], ["Se", "8j", 0.2371, 0.3287, 0.6976]]}}, "notes_on_the_results": {"notes": ["Through its 6 Se, each Tl shares edges with 6 Tl, 2 Tm and 4 Sc, and corners with 2 Tm and 4 Sc. Through its 6 Se, Tm shares edges with 6 Tl and 6 Sc, and corners with 6 Tl. Through its 6 Se, Sc shares edges with 6 Tl, 3 Tm and 3 Sc, and corners with 6 Tl.", "The formation energy is relative to hcp Tl, hcp Tm (taken without spin, though weak 5d moments would lower that metal by about 25 meV per atom in r²SCAN with 4f frozen), hcp Sc (ferromagnetic in r²SCAN+rVV10, unlike the real metal; the moments lower that metal by about 40 meV per Sc atom) and trigonal Se.", "No moments survive from a start with parallel spins.", "The band gap is indirect, from the zone-boundary point k = (0, 0, 0.5) to the zone-boundary point k = (0, 1, 0.5). The least direct gap lies at the zone-boundary point k = (0, 0, 0.5). Here k is in the reciprocal axes of the conventional cell.", "In VASP's r²SCAN, the gap with spin–orbit coupling is 0.92 eV, against 1.02 eV without it."], "on_the_method": {"known_error": "On compounds with a large volume per atom in our tests, it missed measured formation enthalpies by 0.06 eV per atom and volumes by 1.7% on average. Its competing phases and elements may have used any of our builds. Put on one zero, their energies agreed within 0.13 meV per atom in nine of ten, but about one magnetic run in fifty ended in another state."}}, "run_times": {"relaxation_and_ground_state": ["The learned potential PET-OMat, first guess at the structure, which DFT may not use (12 atoms): 14 s on 4 vCPUs (AMD EPYC).", "Our DFT code, r²SCAN+rVV10 single point (12 atoms, 30 k-points, spin-polarised): 30 s on 4 vCPUs (Intel Xeon).", "Our DFT code, r²SCAN+rVV10 relaxation, 2 runs (12 atoms): 12 s (30 k-points, 5 steps) and 23 s (160 k-points, 3 steps) on 16 vCPUs (Intel Xeon).", "Our DFT code, r²SCAN+rVV10 single point with band energies, 2 runs (12 atoms, 30 k-points): 11 s (bands at 44 k-points) and 17 s (bands at 76 k-points) on 16 vCPUs (Intel Xeon)."]}}